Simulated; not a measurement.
{"title": "A matched pair for the selective deposition of HfO₂: HfCl₄, with OctPO₃H₂ as the inhibitor, on Ru(0001) and on HfO₂", "precursor": "HfCl₄ [hafnium tetrachloride]", "inhibitor": "OctPO₃H₂ [octylphosphonic acid]", "co-reactant": "H₂O [water]", "series": ["Selective deposition: HfCl₄ [hafnium tetrachloride], after each inhibitor, on two surfaces. The first is bare Ru(0001), and the second is amorphous HfO₂ with 6.7 OH per nm²"], "method": "Plane-wave PAW DFT, on periodic slabs. Learned potentials quenched any glass and proposed the poses and paths, and r²SCAN+rVV10 refined the lowest, so it gives the structures, bond lengths and charges. The other functionals' energies are single points on those structures, with hybrids only where the slab has a gap. A lower pose or path may exist, and only a few sorts of first reaction were searched. On a layer those were up to three sorts at what is left of the surface, and one attack on the inhibitor.", "known_errors": "Such calculations failed our test of whether they predict a measured selectivity. A kinetic rule, which we fixed beforehand, turned their energies into a call of growth on one surface, on the other, or with no selectivity. It was right for 22 of 50 published cases (44%), where always saying “no selectivity” is right for 25. Of the 25 selective cases it got 6 and had 3 backwards, and it called 9 of the other 25 selective. Where all the functionals agreed it was right for 19 of 38. On 24 further cases it got 11, as does that same guess. This tests the slabs, the energies and that rule together, and says nothing of any one energy's accuracy. The simpler comparisons of rates that are given here weren't tested themselves, and neither they nor the methods' agreement should be read as a forecast of whether or where a film grows. Each surface is one small, ideal patch, which is taken to stay as it is. A rate is that of the most reactive site that was found, however scarce, so a face with few such sites can seem as reactive as one with many. Steps, grain boundaries, dirt, later reactions, the precursor's decomposition in the gas and the growth of nuclei are left out, so a ratio of first steps' rates isn't a film's selectivity. This method's transition states missed our check against measurements: r²SCAN+rVV10 put 18 of 19, mostly of small molecules on silicon and metals, lower against the gas than experiments do, and was off by 0.38 eV on average (76% of their mean size, or 3.7 decades in a rate at 250 °C), and rev-vdW-DF2 by 0.30 eV (59%). A second check judged r²SCAN+rVV10's mean errors by pass marks that we fixed beforehand. Its measurements are mostly of small molecules, and its desorptions mostly of weakly bound ones, near 200 K. The 55 free-energy barriers to desorption from metals were 22% off, mostly too high, which passes, but is no better than guessing one value for all (rev-vdW-DF2 was 30% off, mostly too low, and misses). Without Au and Ag r²SCAN+rVV10's error is 32%, which would miss. The 31 on bare oxides and graphite were 18% off, which passes (rev-vdW-DF2 was 29% off, and misses). The 20 prefactors of desorption were 1.5 decades off, mostly too high, which only just passes, but is no better than guessing one value for all. The 16 free-energy barriers to a first reaction on metals were 26% off, mostly too low, which misses (rev-vdW-DF2 was 26% off, mostly too low, and misses). The 14 free-energy barriers to a layer's decomposition on metals were 51% off, mostly too high, which misses, and is no better than guessing one value for all (rev-vdW-DF2 was 50% off, and misses). The worst was four times too high, in a perfect layer that left its fragments no free site, and 3 more layers gave no value. The 10 chances that a precursor reacts at a collision were 4.2 decades off, too high in 8, which misses, and is no better than guessing one value for all (rev-vdW-DF2 was 4.0 decades off, too high in 8, and misses). About half of those references are our estimates from the dose that saturates a face, whereas the calculation is for its best site. The 12 chances that H₂ or CH₄ reacts at a collision with a metal were 1.6 decades off, too high in 12, which passes (rev-vdW-DF2 was 1.0 decades off, too high in 10, and passes). The 43 full layers' densities were 27% off, which misses. On metals the outcome was right for 42 of 43 molecules that react on heating, and 18 of 27 that leave whole, which misses. Another 5 of its slowest cases hadn't ended. No rate was checked for a precursor of Mo, Ru or Hf, on a native oxide, or for any precursor on a layer.", "definitions": "Energies are electronic ones, in eV, with no zero-point term. A binding energy, a top and a reaction energy count from the surface and the molecule apart, and are negative where they lie lower. A reaction's top is its highest saddle, or what stands in for one, and its products may lie higher still. Its barrier is that top above the whole molecule's bound state, as it's given. No barrier was searched between that state and the gas or a path's start, so the desorption barrier is taken as the binding's size. A reaction's values are those of the site where its path was followed, and its product may lie lower at another. A table of the fastest reaction's rates takes each method's own fastest at each temperature. But on a layer each reaction's way in from the gas was followed too, and gives the top where it's the harder step. A layer's loss counts from the intact layer, with any co-reactant apart. It's that of one of the better-held molecules, so a weaker one may go sooner, and the last ones later. A method that has no value for it is given r²SCAN+rVV10's in the fates. Those and the uptakes are a freshly dosed layer's, before any co-reactant. A star marks what is bound to the surface, and ·H a molecule or ligand that has taken up a hydrogen.", "rates": {"about": "Rates are by transition-state theory, from each named method's energies on r²SCAN+rVV10's structures, with a value for each temperature. The spread is the range of the methods' logarithms. rev-vdW-DF2 and optB88-vdW are close kin, so their agreement shows little. Gases are ideal, with their translation, rigid rotation, symmetry number and spin. Calculated vibrations are r²SCAN+rVV10's harmonic ones, of the whole molecule and of the surface's light atoms that it engages. A small imaginary one counts as real, and any under 50 cm⁻¹ is raised to that. Vibrations from the clean face are r²SCAN+rVV10's harmonic ones for the same sort of state without the inhibitor, so they leave out any entropy that crowding takes. Estimated vibrations come from a rule of ours, which turns a gas's rigid motions into soft vibrations and is fitted to calculated ones, so their prefactors are only typical ones. On 919 calculated states, most of them outside that fit, it misses the free energy's thermal part by 12% on average (about 13-fold in a rate at 280 °C), and by far more with bulky ligands, so it's shifted to match a like calculated state where there is one. Every site is taken to cover 0.2 nm², to match the calculated one, to ignore its neighbours and to trap each molecule that strikes it while it's empty. Desorption follows from that by detailed balance. “At once” marks a constant over kT/h, about 10¹³ s⁻¹, where this theory fails and no spread is given. A reaction's rate is how fast an unreacted site is converted for good, if that were its only reaction. A product can fall back until its by-product leaves, or until a further step uses it up, which is assumed to take a second. Only the time that a site spends unreacted is counted, so a rate can exceed that step's. A layer's group that leaves as a molecule counts as lost only once it's in the gas. An H atom that splits off an arriving molecule on a metal is assumed not to return. The rate includes the wait for a molecule, so it can't exceed the collisions, and methods that all reach that limit may still differ on the barrier. Tunnelling, other conformers and a weakly bound molecule's free gliding are left out, so the spread isn't the whole error. These are single steps on an ideal face, and not rates of growth.", "celsius": [150, 250, 350], "pressures_Pa": {"precursor": 10, "inhibitor": 100, "co-reactant": 100}}, "surfaces": {"Ru(0001)": {"is": "bare Ru(0001)", "work_function_eV": {"r²SCAN+rVV10": 5.15}}, "HfO₂": {"is": "amorphous HfO₂ with 6.7 OH per nm²", "note": "This is one patch of 1.2 nm² of one glass, whose sites differ from each other and from other patches'.", "slab's_band_edges_from_the_vacuum_eV": {"r²SCAN+rVV10": {"highest_filled": -5.69, "lowest_empty": -1.4}, "HSE06-D3(BJ)": {"highest_filled": -6.39, "lowest_empty": -1.07}}}}, "precursor_on_the_clean_surfaces": {"Ru(0001)": {"cell": "1.01 nm², 64 atoms before the gas, 3×3 k-points and 510 eV", "whole_molecule": {"held_by": "4 bonds between its Hf and the face's Ru and 3 bonds between its Cl and the face's Ru", "shortest_distances_Å": {"its Hf to the face's Ru": 2.54, "its Cl to the face's Ru": 2.45}, "its_most_stretched_bond": "Hf–Cl, by 10%", "bader_charge_of_the_bound_molecule_e": -0.32, "binding_energy_eV": {"r²SCAN+rVV10": -2.91, "rev-vdW-DF2": -2.4, "optB88-vdW": -2.38, "spread": "0.53 eV (18%)"}, "vibrations": "calculated", "desorption": {"log10_prefactor_per_second_at_250_C": 17.1, "log10_rate_constant_per_second": {"r²SCAN+rVV10": [-16.3, -9.9, -5.6], "rev-vdW-DF2": [-10.2, -5.0, -1.4], "optB88-vdW": [-9.9, -4.7, -1.2], "spread": [6.4, 5.2, 4.4]}}}, "fastest_reaction_by_r²SCAN+rVV10_at_250_C": {"equation": "HfCl₄ → HfCl₃* + Cl*", "doubts": ["Some of these results are doubtful; see the notes after them."], "sort": "scission of its Hf–Cl bond", "lengths_at_its_top_Å": {"Hf–Cl, parting": 4.21}, "bader_charge_of_the_gas's_atoms_at_its_end_e": -0.28, "reaction_energy_eV": {"r²SCAN+rVV10": -2.92, "rev-vdW-DF2": -2.41, "optB88-vdW": -2.32, "spread": "0.60 eV (21%)"}, "vibrations": "calculated", "log10_prefactor_per_second_at_250_C": 12.7, "notes_on_the_results": {"doubts": ["By r²SCAN+rVV10 at 250 °C its product mostly falls back, so its rate rests on the assumed further step, and would be higher if that is quicker, as when its parts move apart on the metal or one of them desorbs.", "Its saddle is very loose, or another motion's."]}}}, "HfO₂": {"cell": "1.19 nm², 105 atoms before the gas, 1×1 k-points and 540 eV", "whole_molecule": {"held_by": "2 bonds between its Hf and the face's O, 1 bond between its Cl and the face's Hf and 2 hydrogen bonds between its Cl and the face's H", "shortest_distances_Å": {"its Hf to the face's O": 2.13, "its Cl to the face's Hf": 2.75, "its Cl to the face's H": 2.24}, "its_most_stretched_bond": "Hf–Cl, by 9%", "bader_charge_of_the_bound_molecule_e": -0.12, "binding_energy_eV": {"r²SCAN+rVV10": -2.85, "rev-vdW-DF2": -2.36, "optB88-vdW": -2.59, "HSE06-D3(BJ)": -3.03, "ωB97M-V": -3.01, "spread": "0.67 eV (24%)"}, "vibrations": "calculated", "desorption": {"log10_prefactor_per_second_at_250_C": 17.6, "log10_rate_constant_per_second": {"r²SCAN+rVV10": [-15.0, -8.7, -4.5], "rev-vdW-DF2": [-9.2, -4.1, -0.6], "optB88-vdW": [-11.9, -6.3, -2.5], "HSE06-D3(BJ)": [-17.2, -10.5, -6.0], "ωB97M-V": [-16.9, -10.3, -5.9], "spread": [8.0, 6.4, 5.4]}}}, "fastest_reaction_by_r²SCAN+rVV10_at_250_C": {"equation": "O–H* + HfCl₄ → O–HfCl₃* + HCl", "sort": "exchange of its Cl with the face's O–H", "lengths_at_its_top_Å": {"O–H, parting": 1.39, "H–Cl, forming": 1.43, "Hf–O, forming": 1.88}, "reaction_energy_with_the_by_product_in_the_gas_eV": {"r²SCAN+rVV10": -1.53, "rev-vdW-DF2": -1.23, "optB88-vdW": -1.38, "HSE06-D3(BJ)": -1.68, "ωB97M-V": -1.65, "spread": "0.45 eV (29%)"}, "vibrations": "calculated", "log10_prefactor_per_second_at_250_C": 12.5}, "other_reactions": [{"equation": "HfCl₄ → HfCl₃* + Cl*", "r²SCAN+rVV10": {"reaction_energy_eV": -2.65}, "notes_on_the_results": {"doubts": ["At 250 °C its product mostly falls back."]}}]}}, "inhibitor_on_the_clean_surfaces": {"Ru(0001)": {"cell": "1.57 nm², 100 atoms before the gas, 3×3 k-points and 540 eV", "doubts": ["Some of these results are doubtful; see the notes after them."], "whole_molecule": {"held_by": "1 bond between its O and the face's Ru", "shortest_distances_Å": {"its O to the face's Ru": 2.14}, "its_most_stretched_bond": "O–H, by 3%", "bader_charge_of_the_bound_molecule_e": -0.1, "binding_energy_eV": {"r²SCAN+rVV10": -2.33, "rev-vdW-DF2": -1.88, "optB88-vdW": -2.06, "spread": "0.45 eV (19%)"}, "vibrations": "calculated", "desorption": {"log10_prefactor_per_second_at_250_C": 20.3, "log10_rate_constant_per_second": {"r²SCAN+rVV10": [-7.8, -2.4, 1.2], "rev-vdW-DF2": [-2.5, 1.9, 4.9], "optB88-vdW": [-4.6, 0.2, 3.4], "spread": [5.3, 4.3, 3.7]}}}, "fastest_reaction_by_r²SCAN+rVV10_at_250_C": {"equation": "OctPO₃H₂ → C₈H₁₈O₃P* + H*, by O–H scission", "doubts": ["Some of these results are doubtful; see the notes after them."], "sort": "scission of its O–H bond", "lengths_at_its_top_Å": {"O–H, parting": 1.24}, "bader_charge_of_the_gas's_atoms_at_its_end_e": -0.94, "reaction_energy_eV": {"r²SCAN+rVV10": -3.31, "rev-vdW-DF2": -2.7, "optB88-vdW": -2.87, "spread": "0.61 eV (18%)"}, "vibrations": "calculated", "log10_prefactor_per_second_at_250_C": 12.9, "notes_on_the_results": {"doubts": ["On its path the molecule comes near its periodic image, so the values include that contact."]}}, "other_reactions": [{"equation": "OctPO₃H₂ → C₈H₁₈O₃P* + H*, by C–H scission", "doubts": ["Some of these results are doubtful; see the notes after them."], "r²SCAN+rVV10": {"reaction_energy_eV": -2.84}, "notes_on_the_results": {"doubts": ["On its path the molecule comes near its periodic image, so the values include that contact.", "Its reaction energy is that of a lower form of the product, to which no way was calculated."]}}], "notes_on_the_results": {"doubts": ["The bound molecule comes within 2.5 Å of its periodic image, so its energy includes that contact."]}}, "HfO₂": {"cell": "2.39 nm², 210 atoms before the gas, 1×1 k-points and 540 eV", "whole_molecule": {"held_by": "1 bond between its O and the face's Hf and 2 hydrogen bonds between its H and the face's O", "shortest_distances_Å": {"its O to the face's Hf": 2.15, "its H to the face's O": 1.46}, "its_most_stretched_bond": "O–H, by 9%", "bader_charge_of_the_bound_molecule_e": -0.06, "binding_energy_eV": {"r²SCAN+rVV10": -2.39, "rev-vdW-DF2": -2.06, "optB88-vdW": -2.37, "HSE06-D3(BJ)": -2.52, "ωB97M-V": -2.33, "spread": "0.46 eV (19%)"}, "vibrations": "calculated", "desorption": {"log10_prefactor_per_second_at_250_C": 22.2, "log10_rate_constant_per_second": {"r²SCAN+rVV10": [-5.9, -0.5, 3.1], "rev-vdW-DF2": [-2.0, 2.7, 5.8], "optB88-vdW": [-5.7, -0.3, 3.3], "HSE06-D3(BJ)": [-7.5, -1.8, 2.1], "ωB97M-V": [-5.2, 0.1, 3.6], "spread": [5.5, 4.5, 3.7]}}}, "fastest_reaction_by_r²SCAN+rVV10_at_250_C": {"equation": "OH* + OctPO₃H₂ → C₈H₁₈O₃P* + H₂O, with further changes of bonds", "doubts": ["Some of these results are doubtful; see the notes after them."], "sort": "condensation of its O–H with the face's O–H group", "reaction_energy_with_the_by_product_in_the_gas_eV": {"r²SCAN+rVV10": -2.58, "rev-vdW-DF2": -2.25, "optB88-vdW": -2.57, "HSE06-D3(BJ)": -2.73, "ωB97M-V": -2.67, "spread": "0.48 eV (19%)"}, "vibrations": "calculated and estimated", "notes_on_the_results": {"doubts": ["Its energy rises all the way to its products, with no transition state.", "Another proposed path, which might be lower, came to nothing in DFT.", "Bonds other than its own changed too, and the energies include that."]}}, "other_reactions": [{"equation": "OctPO₃H₂ → PC₈H₁₈O₃* + H*", "no_result": "DFT followed it, but its top, its product or its rate was unsound, so its values are left out. As calculated it wasn't clearly faster than those that are given, though it might be."}, {"equation": "OctPO₃H₂ → C₈H₁₈O₃P* + H*, by O–H scission", "doubts": ["Some of these results are doubtful; see the notes after them."], "r²SCAN+rVV10": {"reaction_energy_eV": -2.91}, "notes_on_the_results": {"doubts": ["At 250 °C its product mostly falls back.", "Another proposed path, which might be lower, came to nothing in DFT.", "A path with a saddle 0.11 eV lower was passed over, for its poorer product or its other stages."]}}]}}, "inhibitor_layers": {"Ru(0001)": {"form": "a layer of PC₈H₁₈O₃ from OctPO₃H₂, held by O–Ru bonds (OctPO₃H₂ → PC₈H₁₈O₃* + ½ H₂)", "molecules_in_the_cell": 9, "molecules_per_nm2": 5.7, "height_Å": 14.0, "bonds_to_the_face": {"O–Ru": {"for_each_molecule": 2.4, "mean_Å": 2.17}}, "share_of_the_face_hidden_from_above": 1.0, "widest_opening_from_above_Å": 0.0, "widest_opening_with_one_missing_Å": 0.5, "loss_by_heat": {"equation": "3 PC₈H₁₈O₃* → P₂C₁₆H₃₅O₅* + PC₈H₁₇O₃* + H₂O*", "doubts": ["An acid's layer on a metal may also decompose by C–H scission, which wasn't searched, and so may go far sooner than this.", "Some of these results are doubtful; see the notes after them."], "reaction_energy_eV": {"r²SCAN+rVV10": 0.81, "rev-vdW-DF2": 0.71, "optB88-vdW": 0.69, "spread": "0.12 eV (15%)"}, "vibrations": "calculated and estimated", "log10_rate_of_crossing_its_top_per_molecule_per_second": {"r²SCAN+rVV10": [-4.5, -1.1, 1.3], "rev-vdW-DF2": [-1.8, 1.1, 3.1], "optB88-vdW": [-1.7, 1.2, 3.1], "spread": [2.8, 2.3, 1.8]}, "notes_on_the_results": {"doubts": ["By r²SCAN+rVV10 at 250 °C its product mostly falls back, so its rate of crossing is an upper limit on its decomposing by this path.", "Bonds changed as its surface was relaxed, so that may differ from its description.", "Bonds other than its own changed too, and the energies include that.", "In 3 PC₈H₁₈O₃* → P₂C₁₆H₃₅O₅* + PC₈H₁₇O₃* + H₂O* nothing was followed to the gas. Its products lie where the path ended, which may be far above their lowest places. So the molecule may decompose nearly as fast as it crosses that top."]}}}, "HfO₂": {"form": "a layer of PC₈H₁₇O₃ and H from OctPO₃H₂, held by O–Hf bonds, in place of some of the face's OH (OctPO₃H₂ + OH* → PC₈H₁₇O₃* + H* + H₂O)", "doubts": ["Some of these results are doubtful; see the notes after them."], "height_Å": 10.9, "bonds_to_the_face": {"O–Hf": {"for_each_molecule": 2.2, "mean_Å": 2.2}}, "hydrogen_bonds": {"the face's O–H to its O": {"for_each_molecule": 0.2, "mean_Å": 1.49}, "its O–H to the face's O": {"for_each_molecule": 0.3, "mean_Å": 1.55}}, "share_of_the_face_hidden_from_above": 1.0, "widest_opening_from_above_Å": 0.0, "widest_opening_with_one_missing_Å": 0.2, "face's_protons_left_in_the_cell": {"O–H": 3}, "loss_by_heat": {"equation": "OctPO₃H₂* → OctPO₃H₂", "doubts": ["Some of these results are doubtful; see the notes after them."], "reaction_energy_with_the_by_product_in_the_gas_eV": {"r²SCAN+rVV10": 2.77, "rev-vdW-DF2": 2.44, "optB88-vdW": 3.1, "HSE06-D3(BJ)": 2.74, "ωB97M-V": 3.07, "spread": "0.66 eV (24%)"}, "vibrations": "calculated", "log10_rate_per_molecule_per_second": {"r²SCAN+rVV10": [-9.2, -3.2, 0.0], "rev-vdW-DF2": [-5.4, 1.2], "optB88-vdW": [-13.2, -6.3, -1.7], "HSE06-D3(BJ)": [-8.9, -2.9, 0.4], "ωB97M-V": [-12.9, -6.1, -1.5]}, "notes_on_the_results": {"doubts": ["Its saddle is very loose, or another motion's.", "The layer is crowded, in that its weakest molecule gains 1.1 eV less than a lone one in r²SCAN+rVV10. Any one molecule's loss can relieve that, so a fast loss may only thin the layer."]}}, "loss_by_H₂O": {"equation": "C₈H₁₈O₃P* + H₂O → OctPO₃H₂ + OH*", "doubts": ["Where a top has no imaginary vibration, its softest one is taken as the reaction's.", "Some of these results are doubtful; see the notes after them."], "vibrations": "calculated", "notes_on_the_results": {"doubts": ["A stretch of its way has no located saddle, and a higher one may lie there.", "Its top has no imaginary vibration among the atoms that were moved, so it's very flat, or needs more of the face to move.", "The layer is crowded, in that its weakest molecule gains 1.1 eV less than a lone one in r²SCAN+rVV10. Any one molecule's loss can relieve that, so a fast loss may only thin the layer."]}}, "notes_on_the_results": {"doubts": ["A lone molecule's first product reacted further as DFT relaxed it, and the layer is of what it became. In a crowded layer that might not happen.", "Its first molecule's energy is -2.10 eV in r²SCAN+rVV10, where the separate calculation of its reactions on the clean face gave -2.58, at another site or in another pose or cell."]}}}, "precursor_on_a_full_layer": {"Ru(0001)": {"note": "These take the layer as given, though r²SCAN+rVV10 doesn't show it to stay at 350 °C.", "cell": "1.57 nm², with 370 atoms in the slab and its layer, 2×2 k-points and a cutoff of 540 eV", "doubts": ["Some of these results are doubtful; see the notes after them."], "whole_molecule": {"held_by": "no bond or hydrogen bond, going by distances", "shortest_distances_Å": {"its Hf to an inhibitor's H": 3.16}, "height_of_its_Hf_above_the_undisturbed_layer's_highest_heavy_atom_Å": 2.3, "bader_charge_of_the_bound_molecule_e": -0.03, "binding_energy_eV": {"r²SCAN+rVV10": -0.42, "rev-vdW-DF2": -0.32, "optB88-vdW": -0.51, "spread": "0.19 eV (45%)"}, "vibrations": "estimated", "desorption": {"log10_rate_constant_per_second": {"r²SCAN+rVV10": [12.8, "at once", "at once"], "rev-vdW-DF2": ["at once", "at once", "at once"], "optB88-vdW": [11.7, 12.6, "at once"]}}}, "notes_on_the_results": {"doubts": ["A proton of the surface has already moved in the bound state, from which no path was searched, so a barrier from it is an upper limit, and a rate that waits on it a lower one.", "Other bonds changed too, or an inhibitor was pushed up, and the energies include that."]}}, "HfO₂": {"note": "These take the layer as given, though r²SCAN+rVV10 doesn't show it to stay at 350 °C.", "cell": "1.19 nm², with 273 atoms in the slab and its layer, 1×1 k-points and a cutoff of 540 eV", "whole_molecule": {"held_by": "no bond or hydrogen bond, going by distances", "shortest_distances_Å": {"its Hf to an inhibitor's H": 3.01}, "height_of_its_Hf_above_the_undisturbed_layer's_highest_heavy_atom_Å": 1.6, "bader_charge_of_the_bound_molecule_e": 0.01, "binding_energy_eV": {"r²SCAN+rVV10": -0.37, "rev-vdW-DF2": -0.32, "optB88-vdW": -0.49, "HSE06-D3(BJ)": -0.42, "ωB97M-V": -0.41, "spread": "0.17 eV (46%)"}, "vibrations": "estimated", "desorption": {"log10_rate_constant_per_second": {"r²SCAN+rVV10": ["at once", "at once", "at once"], "rev-vdW-DF2": ["at once", "at once", "at once"], "optB88-vdW": [11.9, 12.8, "at once"], "HSE06-D3(BJ)": [12.8, "at once", "at once"], "ωB97M-V": ["at once", "at once", "at once"]}}}, "fastest_reaction_by_r²SCAN+rVV10_at_250_C": {"equation": "[C₈H₁₇O₃P]* + HfCl₄ → Cl* + [C₈H₁₇O₃P]HfCl₃*, where the inhibitor's group is in square brackets", "doubts": ["Some of these results are doubtful; see the notes after them."], "sort": "an attack at the O that anchors the inhibitor, with a ligand going to the face's Hf", "lengths_at_its_top_Å": {"Hf–Cl, parting": 2.47, "Hf–O, forming": 3.16, "Cl–Hf, forming": 3.22}, "reaction_energy_eV": {"r²SCAN+rVV10": 0.51, "rev-vdW-DF2": 1.01, "optB88-vdW": 0.7, "HSE06-D3(BJ)": 0.48, "ωB97M-V": 0.1, "spread": "0.91 eV (178%)"}, "vibrations": "estimated", "log10_prefactor_per_second_at_250_C": 11.4, "notes_on_the_results": {"doubts": ["By r²SCAN+rVV10 at 250 °C its product mostly falls back, so its rate rests on the assumed further step, and would be higher if that is quicker.", "The search met a form of the layer that lies 0.37 eV below the one that it was given, and its energies count from that.", "Other bonds changed too, or an inhibitor was pushed up, and the energies include that."]}}, "notes_on_the_results": {"doubts": ["The search met a form of the layer that lies 0.37 eV below the one that it was given, and its energies count from that."]}}}, "precursor_on_a_layer_with_one_molecule_missing": {"Ru(0001)": {"note": "These take the layer as given, though r²SCAN+rVV10 doesn't show it to stay at 350 °C.", "cell": "1.57 nm², with 340 atoms in the slab and its layer, 2×2 k-points and a cutoff of 540 eV", "whole_molecule": {"held_by": "no bond or hydrogen bond, going by distances", "shortest_distances_Å": {"its Hf to an inhibitor's H": 3.22}, "height_of_its_Hf_above_the_undisturbed_layer's_highest_heavy_atom_Å": -0.3, "bader_charge_of_the_bound_molecule_e": -0.05, "binding_energy_eV": {"r²SCAN+rVV10": -0.52, "rev-vdW-DF2": -0.49, "optB88-vdW": -0.74, "spread": "0.25 eV (48%)"}, "vibrations": "estimated", "desorption": {"log10_prefactor_per_second_at_250_C": 16.5, "log10_rate_constant_per_second": {"r²SCAN+rVV10": [10.3, 11.5, 12.3], "rev-vdW-DF2": [10.6, 11.8, 12.5], "optB88-vdW": [7.7, 9.4, 10.5], "spread": [2.9, 2.4, 2.0]}}}, "reactions": "The products of scission of its Hf–Cl bond didn't keep their bonds as DFT relaxed them. The products of an attack at the O that anchors the inhibitor, with a ligand going to the face's Ru didn't keep their bonds as DFT relaxed them.", "notes_on_the_results": {"doubts": ["The search met a form of the layer that lies 0.54 eV below the one that it was given, and its energies count from that."]}}}}